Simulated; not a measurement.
{"formula": "TbAgSe2", "space_group": "I4_1md", "property": "infrared spectrum", "method": {"name": "r²SCAN, from the harmonic vibrations at Γ and the Born charges", "program": "our DFT code", "known_error": "In our tests of r²SCAN on 200 measured infrared and Raman lines of 41 crystals, half of the frequencies were within 1.6% and nine in ten within 7%, soft ones worst, but no intensity was compared with a measurement; none of those tests used our PAW files with 4f in the core."}, "notes": ["By symmetry, the optical modes are 4B1, seen in Raman spectra alone; and 3A1 + 7E, seen in both Raman and infrared spectra.", "Only a few kinds of bond are examined in naming a mode's motion, so it may also stretch others.", "The lines are at their harmonic, transverse frequencies, and a negative one is imaginary. Stability away from Γ wasn't calculated. Intensities are areas, averaged over directions and for a mole of the formula as it's written. A relative one has the largest as 100, and is null where symmetry forbids the line. Brackets give the direction of the field that is absorbed. Only the main shares of the kinetic energy are given.", "The remaining notes are on the crystal's structure and ground state.", "Tb is calculated as trivalent, with its 4f electrons held in the core, so their moment and levels are left out. Its PAW file is pslibrary's, regenerated with an added f projector that was set by agreement with VASP.", "r²SCAN puts Cu's and Ag's filled d levels too high, so such a compound's gap is typically 0.6 to 1.1 eV too narrow, and can close."], "caution": "Some of these results are doubtful; see the notes after them.", "structure": {"cell": {"a": 5.677, "c": 12.34}, "sites": [["Ag", "4a", 0, 0, 0], ["Tb", "4a", 0, 0, 0.4642], ["Se", "4a", 0, 0, 0.2293], ["Se", "4a", 0, 0, 0.6956]], "relaxed_in": "r²SCAN", "starting_structure": "a calculated one from the Materials Project"}, "values": {"infrared_active_lines": 10, "strongest_line_cm-1": null, "as_calculated_for_the_unstable_structure": {"strongest_line_cm-1": 173, "its_intensity_km_per_mol": 399, "total_intensity_km_per_mol": 1068, "highest_polar_longitudinal_frequency_cm-1": 219, "lines": [{"frequency_cm-1": -22, "symmetry": "E (⊥ c)", "relative_intensity": 0, "raman_active": true, "kinetic_energy": "Ag 79%"}, {"frequency_cm-1": -6, "symmetry": "E (⊥ c)", "relative_intensity": 0, "raman_active": true, "kinetic_energy": "Ag 62%, Tb 21%, Se 17%"}, {"frequency_cm-1": 43, "symmetry": "B1", "relative_intensity": null, "raman_active": true, "kinetic_energy": "Ag 96%"}, {"frequency_cm-1": 48, "symmetry": "A1 (∥ c)", "relative_intensity": 3, "raman_active": true, "kinetic_energy": "Ag 74%"}, {"frequency_cm-1": 54, "symmetry": "E (⊥ c)", "relative_intensity": 0, "raman_active": true, "kinetic_energy": "Tb 84%, Se 15%"}, {"frequency_cm-1": 86, "symmetry": "E (⊥ c)", "relative_intensity": 52, "raman_active": true, "kinetic_energy": "Se 80%", "motion": "stretches Ag–Se"}, {"frequency_cm-1": 91, "symmetry": "B1", "relative_intensity": null, "raman_active": true, "kinetic_energy": "Tb 73%, Se 24%"}, {"frequency_cm-1": 104, "symmetry": "E (⊥ c)", "relative_intensity": 41, "raman_active": true, "kinetic_energy": "Se 74%, Ag 21%", "motion": "stretches Ag–Se"}, {"frequency_cm-1": 130, "symmetry": "A1 (∥ c)", "relative_intensity": 66, "raman_active": true, "kinetic_energy": "Se 54%, Tb 46%", "motion": "stretches Tb–Se"}, {"frequency_cm-1": 140, "symmetry": "A1 (∥ c)", "relative_intensity": 1, "raman_active": true, "kinetic_energy": "Se 97%", "motion": "stretches Tb–Se"}, {"frequency_cm-1": 145, "symmetry": "B1", "relative_intensity": null, "raman_active": true, "kinetic_energy": "Se 92%", "motion": "stretches Tb–Se"}, {"frequency_cm-1": 161, "symmetry": "B1", "relative_intensity": null, "raman_active": true, "kinetic_energy": "Se 81%, Tb 18%", "motion": "stretches Tb–Se"}, {"frequency_cm-1": 173, "symmetry": "E (⊥ c)", "relative_intensity": 100, "raman_active": true, "kinetic_energy": "Se 80%, Tb 19%", "motion": "stretches Tb–Se"}, {"frequency_cm-1": 186, "symmetry": "E (⊥ c)", "relative_intensity": 3, "raman_active": true, "kinetic_energy": "Se 85%", "motion": "stretches Tb–Se"}]}}, "ground_state": {"method": "r²SCAN", "program": "our DFT code", "energy_above_hull_meV_per_atom": 39, "magnetic_order_without_4f_moments": "none"}, "notes_on_the_results": {"notes": ["No line or strength counts as a value, since the structure is unstable.", "The Born charges, as means over directions and each element's atoms, are 1.43 for Ag, 4.34 for Tb and −2.88 for Se. A line's dipole needn't follow from the mean Born charges, since their principal values run from −4.11 to −2.04 for Se.", "An imaginary frequency means that in r²SCAN the crystal would distort along that vibration. Moving the atoms along the vibration at 22i cm⁻¹ would lower the space group to Cc or Cm, or further, depending on how its components are combined.", "The remaining notes are on the crystal's structure and ground state.", "The crystal's relaxation moved far from the starting structure.", "The crystal lies 39 meV per atom above another structure of this formula, one built by analogy with a form of TbAgTe₂, in space group P-42_1m."]}, "run_times": {"this_property": ["Our DFT code, r²SCAN DFPT Γ-point phonons, permittivity and Born charges with their ground state (8 atoms, 75 k-points, 144-point k-mesh for the field's response in a reduced basis): 4.2 min on 16 vCPUs (AMD EPYC).", "Our DFT code, r²SCAN DFPT permittivity and Born charges with their ground state (8 atoms, 288 k-points, 1,152-point k-mesh for the field's response in a reduced basis): 3.7 min on 16 vCPUs (AMD EPYC).", "Our DFT code, r²SCAN DFPT Γ-point phonons with their ground state (8 atoms, 288 k-points): 6.2 min on 16 vCPUs (AMD EPYC).", "Together these used 3.7 vCPU-hours."]}}